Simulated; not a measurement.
{"formula": "Hf3Rh4Si4", "space_group": "Immm", "property": "orbital make-up of the electronic states", "method": {"name": "r²SCAN, with Löwdin's projections of the states", "program": "our DFT code", "known_error": "In our tests on 61 crystals, our DFT code and VASP agreed within 0.05 eV on a centre and 1 point on a share nine times in ten, but another choice of orbitals often changes a share by 10 to 60% of itself, and typically moves a centre by 0.1 eV, or by 0.3 for an early metal's d and 0.7 for a metal's p."}, "notes": ["Our DFT code projects the states on free atoms' orbitals, made orthogonal by Löwdin's method, and our own script averages over energy, so counts and shares are approximate.", "A shell's centre is the mean energy of the middle 80% of its filled states, over all its element's atoms, and its marks are the means around their 10% and 90% points. Its count includes its share of the bonds, so a formally empty shell has one too.", "Energies are from the Fermi level, and states are counted down to −12 eV, or −17 for Hf 5d and Si 3p. A shell may have gaps between its marks, so its centre is a mean and needn't be a level. Weight in a distant band can pull a mark far out, and the centre too.", "Densities of states are of both spins, and are converged to about 5%, except beside narrow peaks and in dips. Those at the Fermi level are averaged over about 0.1 eV, so beside a steep edge they take in its tail.", "The rest of the states lies in shells that aren't named, such as most elements' outer s, or in no orbital, as between the atoms. Most metals' empty p shells aren't projected on, so their neighbours' counts and shares take in part of that weight.", "These states are calculated without spin–orbit coupling, which would split Hf 5d."], "values": {"filled_shells": {"Hf 5d": {"electrons_per_atom": 3.1, "centre_eV": -2.92, "lower_mark_eV": -7.4, "upper_mark_eV": -0.6}, "Rh 4d": {"electrons_per_atom": 8.3, "centre_eV": -3.33, "lower_mark_eV": -5.6, "upper_mark_eV": -1.2}, "Si 3p": {"electrons_per_atom": 2.9, "centre_eV": -4.02, "lower_mark_eV": -6.4, "upper_mark_eV": -1.1}}, "states_at_the_fermi_level_per_eV_per_atom": 0.45, "mean_states_per_eV_per_atom_in_ranges_from_the_fermi_level": {"−1.5 to 0 eV": 0.59, "−0.3 to 0 eV": 0.46, "0 to 0.3 eV": 0.44, "0 to 1.5 eV": 0.4}, "shares_at_the_fermi_level_percent": {"Hf 5d": 36, "Rh 4d": 35, "Si 3p": 21, "the rest": 7}, "states_at_the_fermi_level_per_eV_per_atom_of_its_element": {"Hf 5d": 0.6, "Rh 4d": 0.44, "Si 3p": 0.27}}, "structure": {"cell": {"a": 3.832, "b": 6.822, "c": 12.93}, "sites": [["Hf", "2a", 0, 0, 0], ["Hf", "4j", 0.5, 0, 0.3775], ["Rh", "8l", 0, 0.2977, 0.3275], ["Si", "4h", 0, 0.1887, 0.5], ["Si", "4i", 0, 0, 0.2188]], "relaxed_in": "r²SCAN", "starting_structure": "a calculated one from the Alexandria database"}, "ground_state": {"method": "r²SCAN", "program": "our DFT code", "energy_above_hull_meV_per_atom": 26, "magnetic_order": "none"}, "notes_on_the_results": {"notes": ["Within 1.5 eV of the Fermi level the density of states, per eV and atom and averaged over about 0.1 eV, is highest (1.03) at −1.30 eV. Within 1.5 eV of the Fermi level it is lowest (0.22) at +1.05 eV."]}, "run_times": {"this_property": ["Our DFT code, r²SCAN single point with density of states (11 atoms, 10×10×10 k-mesh, 18×18×18 k-mesh for the density of states): 69 s on 16 vCPUs (AMD EPYC)."]}}